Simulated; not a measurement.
{"formula": "C3H16F7N", "space_group": "P6_3", "property": "relaxed structure and formation energy", "method": {"name": "r²SCAN+rVV10", "program": "dft", "known_error": "On molecular and organic crystals with hydrogen in our tests, none with a Hubbard U, it put 14 formation energies 0.1 eV per atom below their measured enthalpies, and made volumes 5% too small, on average. Its competing phases and elements may have used any of our builds. Put on one zero, their energies agreed within 0.13 meV per atom in nine of ten, but about one magnetic run in fifty ended in another state."}, "notes": ["The hull is built from a list of measured and predicted phases of these elements, in the same method. Most of those were relaxed by a learned potential and then loosely by DFT, which in a few left the potential's cell as it was.", "The formation energy leaves out zero-point energy, which matters with so much hydrogen, and in our tests those of compounds rich in N–H bonds lay 0.06 to 0.19 eV per atom below their measured enthalpies.", "The cohesive energy is relative to free atoms, and not to free molecules.", "An organic compound can lie far above the hull and still keep, since its bonds change only over high barriers.", "The groups are judged by their atoms' distances, and leave out bonds to metals.", "A label such as H1 counts that element's sites, in the structure's order.", "The formation energy is relative to graphite, H₂ molecules, N₂ molecules and F₂ molecules.", "Our list of phases has no other structure of this formula, so none was compared.", "In a crystal of molecules, the gap in r²SCAN+rVV10 was typically 35 to 45% narrower than by G₀W₀ in our tests."], "caution": "Some of these results are doubtful; see the notes after them.", "structure": {"cell": {"a": 9.689, "c": 5.627}, "sites": [["C", "6c", 0.1717, 0.5432, 0], ["H", "2b", "1/3", "2/3", 0.7379], ["H", "6c", 0.0101, 0.1378, 0.4197], ["H", "6c", 0.0853, 0.5696, 0.9214], ["H", "6c", 0.1508, 0.4272, 0.9426], ["H", "6c", 0.1684, 0.5486, 0.1927], ["H", "6c", 0.1903, 0.815, 0.5045], ["N", "2b", "1/3", "2/3", 0.92], ["F", "2a", 0, 0, 0.3419], ["F", "6c", 0.0164, 0.2386, 0.476], ["F", "6c", 0.1753, 0.7102, 0.5251]], "relaxed_in": "r²SCAN+rVV10", "before_relaxation": {"source": "a calculated one from the Materials Project", "space_group": "P6_3", "cell": {"a": 10.057, "c": 6.059}, "sites": [["C", "6c", 0.1765, 0.5479, 0], ["H", "2b", "1/3", "2/3", 0.7546], ["H", "6c", 0.0204, 0.1443, 0.468], ["H", "6c", 0.093, 0.5749, 0.9288], ["H", "6c", 0.1544, 0.4354, 0.9435], ["H", "6c", 0.1733, 0.5513, 0.1805], ["H", "6c", 0.1885, 0.8048, 0.51], ["N", "2b", "1/3", "2/3", 0.9253], ["F", "2a", 0, 0, 0.4503], ["F", "6c", 0.0331, 0.2507, 0.4803], ["F", "6c", 0.1736, 0.7023, 0.5316]]}}, "values": {"formation_energy_eV_per_atom": -0.998, "energy_above_hull_meV_per_atom": 53, "cohesive_energy_eV_per_atom": 3.65, "band_gap_eV": 8.14, "gap_is_direct": true, "least_direct_gap_eV": 8.14, "density_g_per_cm3": 1.45, "volume_Å3_per_atom": 8.47, "magnetic_order": "none", "covalent_groups_of_non_metals_per_formula_unit": {"C3H10N": 1, "FH": 6}, "dimensions_of_bonding": 0, "is_polar": true, "nearest_neighbours_Å": {"H–F": 0.96, "H–N": 1.02, "C–H": 1.08}, "neighbours": {"C": "3 H (1 at 1.08 and 2 at 1.09 Å) and 1 N at 1.49 Å", "H1": "1 N at 1.02 Å, facing 3 F at 2.15 Å (N–H···F 124°)", "H2": "1 F at 1.00 Å, facing 1 F at 1.36 Å (F–H···F 179°)", "H3, H4 and H5": "1 C at 1.08 to 1.09 Å", "H6": "1 F at 0.96 Å, facing 1 F at 1.51 Å (F–H···F 177°)", "N": "1 H at 1.02 Å and 3 C at 1.49 Å", "F1": "3 H at 1.36 Å", "F2 and F3": "1 H at 0.96 to 1.00 Å"}, "lowest_mixture_of_other_formulas": [{"formula": "NH4(HF)3F", "space_group": "R3c", "share_of_atoms": 0.444, "formation_energy_eV_per_atom": -1.365, "structure_is_from": "the Materials Project"}, {"formula": "CH4", "space_group": "I-43m", "share_of_atoms": 0.278, "formation_energy_eV_per_atom": -0.258, "structure_is_from": "the Materials Project"}, {"formula": "HF", "space_group": "Cmc2_1", "share_of_atoms": 0.222, "formation_energy_eV_per_atom": -1.678, "structure_is_from": "our own calculations"}, {"formula": "C", "share_of_atoms": 0.056}], "energy_above_that_mixture_meV_per_atom": 53}, "notes_on_the_results": {"notes": ["DFT reaches this structure both by itself and after a learned potential has taken the relaxation's first steps. No distortion of lower symmetry was looked for, except any that an order of spins or orbitals brings, so the crystal may be unstable against one.", "The crystal's relaxation moved far from the starting structure.", "The strongest bonds, judged by their lengths, form separate C₃H₁₀N and HF groups and single F atoms, and the shortest contact between those is H–F at 1.36 Å. Between atoms other than H it is F–F at 2.36 Å.", "No moments survive from a start with parallel spins.", "The band gap is direct, at Γ. The valence bands are as high at a point near k = (0.2, 0.13, 0), to within 0.01 eV. Here k is in the reciprocal axes of the conventional cell."]}, "run_times": {"relaxation_and_ground_state": ["The learned potential PET-MAD, first guess at the structure, which DFT may not use (54 atoms): 27 s on 4 vCPUs (AMD EPYC).", "r²SCAN+rVV10 single point, 2 runs (54 atoms, 36 k-points, spin-polarised): 14 to 17 s each on 16 vCPUs (AMD EPYC).", "r²SCAN+rVV10 relaxation, 4 runs (54 atoms): from 12 s (16 k-points, 5 steps) to 22 s (36 k-points, 10 steps) on 16 vCPUs (AMD EPYC), summing to 66 s.", "r²SCAN+rVV10 single point with band energies, 2 runs (54 atoms, 36 k-points): 11 s (bands at 17 k-points) and 20 s (bands at 54 k-points) on 16 vCPUs (AMD EPYC).", "Together these used 36 vCPU-minutes."]}}